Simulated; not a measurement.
{"material": "Ni(001) on TiO₂(001) (brookite structure)", "family": "metal films on oxides and halides", "design": {"metal": "Ni(001)", "substrate": "brookite-TiO2(001)"}, "interface": "Ni(001) on TiO₂(001) (brookite structure)", "metal_structure": "fcc", "model": "A clean film on a clean face, at 0 K. It is strained to a common cell with at least six of its atoms to a layer, and never to a smaller one or a multiple of that, even where the two lattices match, so it usually meets the face at many different sites. The work of adhesion is the work to part them, or twice the metal's surface energy if that is less. The contact angle follows from it by the Young–Dupré equation.", "method": "r²SCAN+rVV10 with PAW at 450 eV, in the DFT code. The learned potential PET-MAD searched for the face's reconstruction and the film's placing, and DFT relaxed the lowest that it found, with the ceramic's lower half held and the film's outer layers rigid. There is no dipole correction. Each material's crystal and surface energy, and an insulator's band edges, were calculated once beforehand, and aren't among this design's timed runs.", "check_against_measurements": {"summary": "The work of adhesion was compared with published wetting, mostly read at second hand (Harding 1970, Ogino 1973, Li 1992, Gladkikh 2015, and others). Nearly all is of liquid drops, whose works were divided by 0.78, the median ratio of the liquids' measured tensions to the calculated surface energies. On 46 pairs, changes were 0.73 J/m² off, against 0.84 for predicting none, but changes of substrate alone were no better than predicting none, and Fe, Co and Ni on silica came out about 1 J/m² too low. So the least change is supported only for a change of metal. A single contact angle, fitted to all pairs, does better, at 0.60. Pairs that reacted in the laboratory were left out, though some are allowed here, such as Ti on MgO. The angle was not scored, and the height and the barrier are unchecked. Three pairs that were found later, on Y₂O₃ and BaTiO₃, were missed by 0.4 to 0.6 J/m², and leave those figures nearly as they are. Only 16 of the listed crystals were compared, so the rest are unchecked, as are films of Sb, Bi and compounds.", "properties": {"work of adhesion": {"bar": "missed, with an error in a change of 0.73 J/m² where at most 0.45 was allowed, and 73% of signs right where 80% were needed", "least_change_taken_as_resolved": "0.8 J/m²"}}, "failed": {"a work of adhesion's change between two substrates": "an error in a change of 0.68 J/m², against a bar of 0.45 and 0.60 for predicting no change"}}, "warnings": ["A barrier below about 1 eV may be no barrier at all, since r²SCAN's Fermi level stops near its own conduction edge, which lies up to 0.8 eV below HSE06's.", "The pair was screened for reactions by a potential with no spin, which can miss this metal's.", "There is no Hubbard U, and no spin unless the metal is a magnet, so electrons that pass to the oxide's cations are poorly described."], "work_of_adhesion_J_per_m2": 1.8, "work_to_part_J_per_m2": 1.8, "work_to_part_before_sides_relax_J_per_m2": 2.56, "work_to_part_by_PET_MAD_J_per_m2": 1.42, "given_back_as_sides_relax_J_per_m2": {"film": 0.17, "ceramic": 0.59}, "contact_angle_degrees": 113, "metal_surface_energy_J_per_m2": 2.91, "ceramic_surface_energy_mean_of_both_faces_J_per_m2": 1.31, "first_layer_above_highest_ceramic_atom_angstrom": 1.59, "first_layer_to_nearest_ceramic_atom": {"Ni–O": {"least_angstrom": 1.93, "mean_angstrom": 2.22, "film_atoms": 8, "film_atoms_near_the_least": 6, "near_means_within_angstrom": 0.35}, "Ni–Ti": {"least_angstrom": 2.53, "mean_angstrom": 2.8, "film_atoms": 8, "film_atoms_near_the_least": 6, "near_means_within_angstrom": 0.35}}, "in_the_top_angstrom_of_a_cell_of_the_bare_face": "4 O and 2 Ti", "area_angstrom2": 47.0, "film_principal_strains": [0.0447, -0.0647], "angle_as_laid_between_film_shortest_in_plane_bond_and_face_shortest_repeat_degrees": 0.0, "k_mesh": [5, 3, 1], "electron_barrier_with_HSE06_edges_eV": 0.67, "ceramic_HSE06_gap_on_its_mesh_eV": 3.87, "barrier_range_over_the_middle_atoms_eV": 0.42, "barrier_definition": "The bulk's HSE06 conduction edge, lined up on the electrostatic potential at the slab's middle atoms, less the slab's r²SCAN+rVV10 Fermi level. The range is the span of those atoms' line-ups. That span is between single sites of a thin, relaxed slab, and isn't the mean's error. In 173 test designs the innermost atoms alone moved the mean by at most about 0.25 eV.", "bulk_HSE06_and_r2SCAN_edges_seconds_on_16_CPUs": 169, "crystals": ["TiO₂ is indexed in Pbca, with a = 5.121 Å, b = 9.170 Å, c = 5.443 Å, as DFT relaxed it. It started from the Crystallography Open Database's entry 9009087, which PET-MAD relaxed first."], "structure_relaxed_by_PET_MAD": {"cell_angstrom": [[5.121, 0.0, 0.0], [0.0, 9.17, 0.0], [0.0, 0.0, 27.922]], "elements": ["O", "O", "O", "O", "Ti", "Ti", "Ti", "Ti", "O", "O", "O", "O", "O", "O", "O", "O", "Ti", "Ti", "Ti", "Ti", "O", "O", "O", "O", "O", "O", "O", "O", "Ti", "Ti", "Ti", "Ti", "O", "O", "O", "O", "O", "O", "O", "O", "Ti", "Ti", "Ti", "Ti", "O", "O", "O", "O", "Ni", "Ni", "Ni", "Ni", "Ni", "Ni", "Ni", "Ni", "Ni", "Ni", "Ni", "Ni", "Ni", "Ni", "Ni", "Ni", "Ni", "Ni", "Ni", "Ni", "Ni", "Ni", "Ni", "Ni", "Ni", "Ni", "Ni", "Ni", "Ni", "Ni", "Ni", "Ni"], "positions_angstrom": [[0.576, 4.658, 5.5], [1.985, 0.072, 5.5], [2.926, 6.68, 5.737], [4.757, 2.095, 5.736], [3.199, 1.218, 6.2], [4.484, 5.803, 6.2], [2.072, 7.882, 6.796], [0.49, 3.297, 6.796], [2.233, 2.518, 7.031], [0.328, 7.103, 7.031], [4.106, 4.498, 7.357], [3.577, 9.082, 7.356], [1.58, 4.518, 8.391], [0.981, 9.103, 8.391], [4.853, 2.433, 8.517], [2.829, 7.018, 8.518], [4.504, 8.009, 8.71], [3.178, 3.425, 8.71], [0.709, 1.182, 9.699], [1.852, 5.767, 9.699], [0.182, 6.699, 9.786], [2.379, 2.114, 9.786], [3.502, 4.675, 9.997], [4.18, 0.09, 9.997], [0.942, 4.681, 11.133], [1.618, 0.096, 11.132], [2.768, 6.713, 11.32], [4.913, 2.13, 11.319], [3.267, 1.181, 11.398], [4.413, 5.765, 11.398], [1.878, 7.996, 12.417], [0.682, 3.412, 12.417], [2.345, 2.45, 12.548], [0.215, 7.036, 12.549], [4.166, 4.501, 12.757], [3.515, 9.086, 12.757], [1.58, 4.451, 13.874], [0.979, 9.038, 13.873], [4.899, 2.452, 14.05], [2.781, 7.038, 14.048], [4.46, 7.964, 14.138], [3.221, 3.378, 14.14], [0.711, 1.238, 15.072], [1.848, 5.823, 15.069], [0.196, 6.651, 15.24], [2.362, 2.065, 15.243], [3.431, 4.555, 15.626], [4.25, -0.029, 15.625], [5.285, 6.712, 17.121], [4.857, 4.413, 17.046], [5.044, 2.159, 17.353], [5.373, 9.055, 17.174], [7.761, 6.744, 17.351], [7.429, 4.471, 17.175], [7.526, 2.129, 17.126], [7.945, 8.997, 17.04], [6.492, 7.922, 18.919], [6.354, 5.613, 18.952], [6.309, 3.337, 18.92], [6.444, 1.028, 18.952], [3.967, 7.885, 18.925], [3.864, 5.58, 18.944], [3.712, 3.301, 18.926], [3.812, 0.995, 18.944], [5.119, 6.75, 20.689], [5.119, 4.457, 20.689], [5.119, 2.165, 20.689], [5.119, 9.042, 20.689], [7.679, 6.75, 20.689], [7.679, 4.457, 20.689], [7.679, 2.165, 20.689], [7.679, 9.042, 20.689], [6.399, 7.896, 22.422], [6.399, 5.604, 22.422], [6.399, 3.311, 22.422], [6.399, 1.019, 22.422], [3.838, 7.896, 22.422], [3.838, 5.604, 22.422], [3.838, 3.311, 22.422], [3.838, 1.019, 22.422]]}, "structure_relaxed_by_DFT": {"cell_angstrom": [[5.121, 0.0, 0.0], [0.0, 9.17, 0.0], [0.0, 0.0, 27.922]], "elements": ["O", "O", "O", "O", "Ti", "Ti", "Ti", "Ti", "O", "O", "O", "O", "O", "O", "O", "O", "Ti", "Ti", "Ti", "Ti", "O", "O", "O", "O", "O", "O", "O", "O", "Ti", "Ti", "Ti", "Ti", "O", "O", "O", "O", "O", "O", "O", "O", "Ti", "Ti", "Ti", "Ti", "O", "O", "O", "O", "Ni", "Ni", "Ni", "Ni", "Ni", "Ni", "Ni", "Ni", "Ni", "Ni", "Ni", "Ni", "Ni", "Ni", "Ni", "Ni", "Ni", "Ni", "Ni", "Ni", "Ni", "Ni", "Ni", "Ni", "Ni", "Ni", "Ni", "Ni", "Ni", "Ni", "Ni", "Ni"], "positions_angstrom": [[0.576, 4.658, 5.5], [1.985, 0.072, 5.5], [2.926, 6.68, 5.737], [4.757, 2.095, 5.736], [3.199, 1.218, 6.2], [4.484, 5.803, 6.2], [2.072, 7.882, 6.796], [0.49, 3.297, 6.796], [2.233, 2.518, 7.031], [0.328, 7.103, 7.031], [4.106, 4.498, 7.357], [3.577, 9.082, 7.356], [1.58, 4.518, 8.391], [0.981, 9.103, 8.391], [4.853, 2.433, 8.517], [2.829, 7.018, 8.518], [4.504, 8.009, 8.71], [3.178, 3.425, 8.71], [0.709, 1.182, 9.699], [1.852, 5.767, 9.699], [0.182, 6.699, 9.786], [2.379, 2.114, 9.786], [3.502, 4.675, 9.997], [4.18, 0.09, 9.997], [0.946, 4.692, 11.115], [1.614, 0.107, 11.115], [2.761, 6.722, 11.303], [4.92, 2.137, 11.303], [3.273, 1.194, 11.413], [4.408, 5.778, 11.413], [1.868, 8.004, 12.415], [0.692, 3.419, 12.415], [2.35, 2.465, 12.511], [0.21, 7.05, 12.51], [4.162, 4.512, 12.746], [3.52, 9.097, 12.746], [1.572, 4.451, 13.862], [0.988, 9.036, 13.862], [4.902, 2.456, 14.019], [2.779, 7.042, 14.018], [4.449, 7.976, 14.145], [3.232, 3.391, 14.145], [0.722, 1.253, 15.056], [1.838, 5.837, 15.056], [0.191, 6.663, 15.21], [2.369, 2.078, 15.211], [3.445, 4.574, 15.582], [4.237, -0.011, 15.583], [5.223, 6.711, 17.137], [4.899, 4.398, 17.042], [5.093, 2.148, 17.384], [5.4, 9.052, 17.142], [7.715, 6.733, 17.381], [7.404, 4.469, 17.143], [7.582, 2.127, 17.139], [7.906, 8.983, 17.042], [6.455, 7.903, 18.944], [6.34, 5.594, 18.961], [6.35, 3.319, 18.945], [6.464, 1.008, 18.962], [3.952, 7.881, 18.926], [3.857, 5.575, 18.948], [3.731, 3.296, 18.925], [3.825, 0.99, 18.947], [5.122, 6.737, 20.719], [5.122, 4.445, 20.719], [5.122, 2.152, 20.719], [5.122, 9.03, 20.719], [7.682, 6.737, 20.719], [7.682, 4.445, 20.719], [7.682, 2.152, 20.719], [7.682, 9.03, 20.719], [6.402, 7.884, 22.452], [6.402, 5.591, 22.452], [6.402, 3.299, 22.452], [6.402, 1.006, 22.452], [3.842, 7.884, 22.452], [3.842, 5.591, 22.452], [3.842, 3.299, 22.452], [3.842, 1.006, 22.452]]}, "run_times": ["search of a film's placings with PET-MAD (80 atoms): 155 s on 16 vCPUs (AMD EPYC).", "r²SCAN+rVV10 relaxation of a slab, 5 runs (32 to 80 atoms): 75 to 730 s each on 16 vCPUs (AMD EPYC).", "r²SCAN+rVV10 levels of a slab (80 atoms): 138 s on 16 vCPUs (AMD EPYC)."]}